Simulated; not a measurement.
{"material": "Rh(001) on ZrO₂(101) (tetragonal zirconia structure)", "family": "metal films on oxides and halides", "design": {"metal": "Rh(001)", "substrate": "t-ZrO2(101)"}, "interface": "Rh(001) on ZrO₂(101) (tetragonal zirconia structure)", "metal_structure": "fcc", "model": "A clean film on a clean face, at 0 K. It is strained to a common cell with at least six of its atoms to a layer, and never to a smaller one or a multiple of that, even where the two lattices match, so it usually meets the face at many different sites. The work of adhesion is the work to part them, or twice the metal's surface energy if that is less. The contact angle follows from it by the Young–Dupré equation.", "method": "r²SCAN+rVV10 with PAW at 450 eV, in the DFT code. The learned potential PET-MAD searched for the face's reconstruction and the film's placing, and DFT relaxed the lowest that it found, with the ceramic's lower half held and the film's outer layers rigid. There is no dipole correction. Each material's crystal and surface energy, and an insulator's band edges, were calculated once beforehand, and aren't among this design's timed runs.", "check_against_measurements": {"summary": "The work of adhesion was compared with published wetting, mostly read at second hand (Harding 1970, Ogino 1973, Li 1992, Gladkikh 2015, and others). Nearly all is of liquid drops, whose works were divided by 0.78, the median ratio of the liquids' measured tensions to the calculated surface energies. On 46 pairs, changes were 0.73 J/m² off, against 0.84 for predicting none, but changes of substrate alone were no better than predicting none, and Fe, Co and Ni on silica came out about 1 J/m² too low. So the least change is supported only for a change of metal. A single contact angle, fitted to all pairs, does better, at 0.60. Pairs that reacted in the laboratory were left out, though some are allowed here, such as Ti on MgO. The angle was not scored, and the height and the barrier are unchecked. Three pairs that were found later, on Y₂O₃ and BaTiO₃, were missed by 0.4 to 0.6 J/m², and leave those figures nearly as they are. Only 16 of the listed crystals were compared, so the rest are unchecked, as are films of Sb, Bi and compounds.", "properties": {"work of adhesion": {"bar": "missed, with an error in a change of 0.73 J/m² where at most 0.45 was allowed, and 73% of signs right where 80% were needed", "least_change_taken_as_resolved": "0.8 J/m²"}}, "failed": {"a work of adhesion's change between two substrates": "an error in a change of 0.68 J/m², against a bar of 0.45 and 0.60 for predicting no change"}}, "known_limit": "The work to part is the strained film's, while the metal's surface energy is the unstrained one. The contact angle, the cap on the work of adhesion and any interface energy therefore mix the two, and may be biased where the strain changes the film's area by over 5%, as it does in this cell. The size of that bias wasn't calculated.", "caution": "Some of these results are doubtful; see the notes after them.", "work_of_adhesion_J_per_m2": 1.65, "work_to_part_J_per_m2": 1.65, "work_to_part_before_sides_relax_J_per_m2": 2.06, "work_to_part_by_PET_MAD_J_per_m2": 1.03, "given_back_as_sides_relax_J_per_m2": {"film": 0.08, "ceramic": 0.33}, "contact_angle_degrees": 118, "metal_surface_energy_J_per_m2": 3.08, "ceramic_surface_energy_mean_of_both_faces_J_per_m2": 1.48, "first_layer_above_highest_ceramic_atom_angstrom": 1.62, "first_layer_to_nearest_ceramic_atom": {"Rh–O": {"least_angstrom": 2.04, "mean_angstrom": 2.43, "film_atoms": 10, "film_atoms_near_the_least": 6, "near_means_within_angstrom": 0.35}, "Rh–Zr": {"least_angstrom": 2.72, "mean_angstrom": 3.09, "film_atoms": 10, "film_atoms_near_the_least": 4, "near_means_within_angstrom": 0.35}}, "in_the_top_angstrom_of_a_cell_of_the_bare_face": "2 O and 2 Zr", "area_angstrom2": 68.1, "film_principal_strains": [-0.009, -0.0417], "angle_as_laid_between_film_shortest_in_plane_bond_and_face_shortest_repeat_degrees": 14.1, "k_mesh": [4, 3, 1], "electron_barrier_with_HSE06_edges_eV": 2.21, "ceramic_HSE06_gap_on_its_mesh_eV": 5.71, "barrier_range_over_the_middle_atoms_eV": 0.64, "barrier_definition": "The bulk's HSE06 conduction edge, lined up on the electrostatic potential at the slab's middle atoms, less the slab's r²SCAN+rVV10 Fermi level. The range is the span of those atoms' line-ups. That span is between single sites of a thin, relaxed slab, and isn't the mean's error. In 173 test designs the innermost atoms alone moved the mean by at most about 0.25 eV.", "bulk_HSE06_and_r2SCAN_edges_seconds_on_16_CPUs": 43, "structure_relaxed_by_PET_MAD": {"cell_angstrom": [[-6.321, 3.593, 0.0], [-6.321, -7.187, 0.0], [0.0, 0.0, 26.35]], "elements": ["O", "O", "O", "O", "O", "O", "Zr", "Zr", "Zr", "Zr", "Zr", "Zr", "O", "O", "O", "O", "O", "O", "O", "O", "O", "O", "O", "O", "Zr", "Zr", "Zr", "Zr", "Zr", "Zr", "O", "O", "O", "O", "O", "O", "O", "O", "O", "O", "O", "O", "Zr", "Zr", "Zr", "Zr", "Zr", "Zr", "O", "O", "O", "O", "O", "O", "Rh", "Rh", "Rh", "Rh", "Rh", "Rh", "Rh", "Rh", "Rh", "Rh", "Rh", "Rh", "Rh", "Rh", "Rh", "Rh", "Rh", "Rh", "Rh", "Rh", "Rh", "Rh", "Rh", "Rh", "Rh", "Rh", "Rh", "Rh", "Rh", "Rh", "Rh", "Rh", "Rh", "Rh", "Rh", "Rh", "Rh", "Rh", "Rh", "Rh"], "positions_angstrom": [[-7.342, -1.609, 5.5], [-7.342, -5.202, 5.5], [-7.342, 1.985, 5.5], [-10.836, -3.549, 5.751], [-4.515, 0.044, 5.751], [-4.515, -3.549, 5.751], [-5.489, -5.314, 6.36], [-5.489, 1.873, 6.36], [-5.489, -1.721, 6.36], [-8.568, -3.668, 6.455], [-2.247, -0.074, 6.455], [-8.568, -0.074, 6.455], [-9.403, -1.803, 7.049], [-9.403, -5.397, 7.049], [-3.082, -1.803, 7.049], [-6.687, -3.484, 7.276], [-0.366, 0.109, 7.276], [-6.687, 0.109, 7.276], [-5.256, -5.293, 8.438], [-5.256, 1.894, 8.438], [-5.256, -1.7, 8.438], [-8.82, -3.594, 8.737], [-2.499, 0.0, 8.737], [-8.82, 0.0, 8.737], [-9.674, -1.797, 9.327], [-3.353, 1.797, 9.327], [-3.353, -1.797, 9.327], [-6.514, -3.594, 9.327], [-0.192, 0.0, 9.327], [-6.514, -0.0, 9.327], [-7.368, -1.784, 10.004], [-7.383, -5.382, 9.979], [-7.397, 1.814, 9.841], [-10.934, -3.499, 10.208], [-4.653, 0.024, 10.263], [-4.612, -3.506, 10.177], [-9.523, -1.703, 11.433], [-9.535, -5.346, 11.384], [-3.142, -1.806, 11.506], [-6.714, -3.599, 11.652], [-0.422, -0.026, 11.667], [-6.945, 0.104, 11.784], [-7.578, -1.817, 12.307], [-7.604, -5.391, 12.266], [-7.609, 1.903, 12.465], [-10.71, -3.541, 12.254], [-4.44, 0.042, 12.322], [-4.531, -3.543, 12.232], [-5.4, -5.397, 12.884], [-5.289, 1.866, 12.949], [-5.437, -1.722, 12.669], [-8.783, -3.585, 13.061], [-2.516, 0.152, 13.151], [-9.225, -0.115, 13.498], [-13.055, 2.834, 15.11], [-9.902, 1.081, 15.09], [-9.258, -1.477, 15.111], [-12.443, 0.32, 15.129], [-11.797, -2.177, 14.941], [-11.233, -4.766, 14.965], [-14.966, -0.4, 15.045], [-14.324, -2.946, 14.982], [-7.39, 1.739, 15.203], [-10.563, 3.545, 15.247], [-5.794, 0.855, 17.072], [-8.964, 2.644, 17.061], [-8.323, 0.121, 17.036], [-11.494, 1.904, 17.0], [-10.884, -0.601, 17.036], [-10.255, -3.092, 16.926], [-14.043, 1.203, 17.028], [-13.412, -1.316, 16.94], [-12.751, -3.793, 16.967], [-15.919, -1.993, 16.997], [-13.079, 2.825, 18.956], [-9.919, 1.028, 18.956], [-9.286, -1.487, 18.956], [-12.447, 0.31, 18.956], [-11.815, -2.206, 18.956], [-11.183, -4.721, 18.956], [-14.976, -0.409, 18.956], [-14.343, -2.925, 18.956], [-7.39, 1.747, 18.956], [-10.551, 3.544, 18.956], [-5.81, 0.848, 20.85], [-8.97, 2.645, 20.85], [-8.338, 0.13, 20.85], [-11.499, 1.926, 20.85], [-10.867, -0.589, 20.85], [-10.235, -3.104, 20.85], [-14.027, 1.208, 20.85], [-13.395, -1.308, 20.85], [-12.763, -3.823, 20.85], [-15.924, -2.026, 20.85]]}, "structure_relaxed_by_DFT": {"cell_angstrom": [[-6.321, 3.593, 0.0], [-6.321, -7.187, 0.0], [0.0, 0.0, 26.35]], "elements": ["O", "O", "O", "O", "O", "O", "Zr", "Zr", "Zr", "Zr", "Zr", "Zr", "O", "O", "O", "O", "O", "O", "O", "O", "O", "O", "O", "O", "Zr", "Zr", "Zr", "Zr", "Zr", "Zr", "O", "O", "O", "O", "O", "O", "O", "O", "O", "O", "O", "O", "Zr", "Zr", "Zr", "Zr", "Zr", "Zr", "O", "O", "O", "O", "O", "O", "Rh", "Rh", "Rh", "Rh", "Rh", "Rh", "Rh", "Rh", "Rh", "Rh", "Rh", "Rh", "Rh", "Rh", "Rh", "Rh", "Rh", "Rh", "Rh", "Rh", "Rh", "Rh", "Rh", "Rh", "Rh", "Rh", "Rh", "Rh", "Rh", "Rh", "Rh", "Rh", "Rh", "Rh", "Rh", "Rh", "Rh", "Rh", "Rh", "Rh"], "positions_angstrom": [[-7.342, -1.609, 5.5], [-7.342, -5.202, 5.5], [-7.342, 1.985, 5.5], [-10.836, -3.549, 5.751], [-4.515, 0.044, 5.751], [-4.515, -3.549, 5.751], [-5.489, -5.314, 6.36], [-5.489, 1.873, 6.36], [-5.489, -1.721, 6.36], [-8.568, -3.668, 6.455], [-2.247, -0.074, 6.455], [-8.568, -0.074, 6.455], [-9.403, -1.803, 7.049], [-9.403, -5.397, 7.049], [-3.082, -1.803, 7.049], [-6.687, -3.484, 7.276], [-0.366, 0.109, 7.276], [-6.687, 0.109, 7.276], [-5.256, -5.293, 8.438], [-5.256, 1.894, 8.438], [-5.256, -1.7, 8.438], [-8.82, -3.594, 8.737], [-2.499, 0.0, 8.737], [-8.82, 0.0, 8.737], [-9.674, -1.797, 9.327], [-3.353, 1.797, 9.327], [-3.353, -1.797, 9.327], [-6.514, -3.594, 9.327], [-0.192, 0.0, 9.327], [-6.514, 0.0, 9.327], [-7.38, -1.784, 9.965], [-7.389, -5.38, 9.949], [-7.411, 1.818, 9.8], [-10.933, -3.516, 10.194], [-4.644, 0.038, 10.244], [-4.613, -3.51, 10.171], [-9.527, -1.722, 11.411], [-9.524, -5.342, 11.382], [-3.147, -1.797, 11.497], [-6.739, -3.593, 11.629], [-0.438, -0.022, 11.637], [-6.962, 0.114, 11.716], [-7.595, -1.788, 12.29], [-7.613, -5.391, 12.243], [-7.606, 1.899, 12.463], [-10.712, -3.537, 12.238], [-4.425, 0.042, 12.306], [-4.543, -3.523, 12.227], [-5.403, -5.394, 12.855], [-5.296, 1.87, 12.913], [-5.46, -1.704, 12.634], [-8.792, -3.572, 13.053], [-2.504, 0.159, 13.149], [-9.212, -0.159, 13.442], [-13.01, 2.81, 15.092], [-9.868, 1.04, 15.044], [-9.206, -1.511, 15.077], [-12.413, 0.307, 15.124], [-11.759, -2.201, 14.944], [-11.185, -4.794, 14.956], [-14.93, -0.428, 15.032], [-14.281, -2.958, 14.995], [-7.35, 1.712, 15.162], [-10.525, 3.507, 15.188], [-5.749, 0.832, 17.025], [-8.918, 2.621, 17.017], [-8.286, 0.095, 17.008], [-11.441, 1.883, 16.994], [-10.846, -0.623, 16.996], [-10.215, -3.113, 16.928], [-13.995, 1.183, 17.004], [-13.374, -1.339, 16.943], [-12.718, -3.824, 16.961], [-15.883, -2.019, 16.976], [-13.038, 2.806, 18.935], [-9.877, 1.009, 18.935], [-9.245, -1.507, 18.935], [-12.406, 0.29, 18.935], [-11.773, -2.225, 18.935], [-11.141, -4.741, 18.935], [-14.934, -0.429, 18.935], [-14.302, -2.944, 18.935], [-7.349, 1.728, 18.935], [-10.509, 3.524, 18.935], [-5.768, 0.829, 20.829], [-8.929, 2.626, 20.829], [-8.297, 0.11, 20.829], [-11.457, 1.907, 20.829], [-10.825, -0.608, 20.829], [-10.193, -3.124, 20.829], [-13.986, 1.188, 20.829], [-13.354, -1.327, 20.829], [-12.722, -3.842, 20.829], [-15.882, -2.046, 20.829]]}, "notes_on_the_results": {"warnings": ["The ceramic's top, from which the height is taken, is at its highest O, and 0.30 Å above the bare face's. Of the atoms in its outer 1 Å, 1 of 6 O has risen by 0.30 Å, 1 of 6 Zr has risen by 0.27 Å and 1 of 6 O has sunk by 0.28 Å. The rest have kept their heights within 0.1 Å."]}, "run_times": ["search of a film's placings with PET-MAD (94 atoms): 79 s on 16 vCPUs (AMD EPYC).", "r²SCAN+rVV10 relaxation of a slab, 5 runs (40 to 94 atoms): 36 to 359 s each on 16 vCPUs (AMD EPYC, Intel Xeon).", "r²SCAN+rVV10 levels of a slab (94 atoms): 75 s on 16 vCPUs (AMD EPYC)."]}